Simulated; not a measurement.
{"formula": "C10H16N4O9Pb", "space_group": "P-1", "property": "Bader charges", "method": {"name": "r²SCAN+rVV10, with Bader's analysis of the density", "program": "our DFT code", "known_error": "In our tests on over 100 crystals, our DFT code's and VASP's mean charges of an element differed by 0.01 e in the median, and by about 0.3 e at most, in perchlorates, where our DFT code's match a calculation with all the electrons."}, "notes": ["Sites are numbered by element in the order of the structure's list, and are given only where an element's atoms differ by 0.05 e or more.", "A Bader charge is not an oxidation state: in a salt it's usually smaller, and in an alloy it also counts how the atoms share the space.", "Our own script averages the atoms' charges, and gives any maximum of the density on a bond between two like atoms of a non-metal or metalloid to those atoms.", "The values leave out spin–orbit coupling.", "The remaining notes are on the crystal's structure and ground state.", "In a crystal of molecules, the gap in r²SCAN+rVV10 was typically 35 to 45% narrower than by G₀W₀ in our tests."], "structure": {"cell": {"a": 6.772, "b": 9.157, "c": 12.693, "alpha": 92.23, "beta": 104.57, "gamma": 100.96}, "sites": [["N", "2i", 0.0381, 0.2509, 0.4218], ["N", "2i", 0.1147, 0.2773, 0.5295], ["N", "2i", 0.2724, 0.6552, 0.0219], ["N", "2i", 0.3254, 0.6218, 0.1248], ["H", "2i", 0.0022, 0.3258, 0.2709], ["H", "2i", 0.2005, 0.0289, 0.1735], ["H", "2i", 0.1851, 0.5815, 0.8595], ["H", "2i", 0.2009, 0.5887, 0.3426], ["H", "2i", 0.2913, 0.8685, 0.0338], ["H", "2i", 0.3026, 0.1444, 0.2754], ["H", "2i", 0.2999, 0.9081, 0.4892], ["H", "2i", 0.2822, 0.2505, 0.0869], ["H", "2i", 0.2837, 0.4243, 0.6602], ["H", "2i", 0.3387, 0.0791, 0.4805], ["H", "2i", 0.2665, 0.0265, -0.0052], ["H", "2i", 0.3748, 0.8105, 0.7543], ["H", "2i", 0.3783, 0.463, 0.2324], ["H", "2i", 0.4416, 0.9312, 0.8531], ["H", "2i", 0.4211, 0.7682, 0.2294], ["H", "2i", 0.4569, 0.8034, 0.3559], ["Pb", "2i", 0.1147, 0.0438, 0.6792], ["C", "2i", 0.0703, 0.3589, 0.3574], ["C", "2i", 0.1688, 0.2776, 0.8646], ["C", "2i", 0.1847, 0.5019, 0.3972], ["C", "2i", 0.2229, 0.5466, 0.9415], ["C", "2i", 0.2227, 0.3966, 0.9588], ["C", "2i", 0.2284, 0.4109, 0.5719], ["C", "2i", 0.2709, 0.5283, 0.5087], ["C", "2i", 0.2785, 0.3635, 0.066], ["C", "2i", 0.3292, 0.4815, 0.1468], ["C", "2i", 0.4039, 0.6768, 0.561], ["O", "2i", 0.0893, 0.3124, 0.7711], ["O", "2i", 0.1686, 0.09, 0.2296], ["O", "2i", 0.2107, 0.1519, 0.886], ["O", "2i", 0.2318, 0.9934, 0.4864], ["O", "2i", 0.3055, 0.9733, 0.0596], ["O", "2i", 0.3189, 0.8668, 0.8025], ["O", "2i", 0.4474, 0.7717, 0.4962], ["O", "2i", 0.4634, 0.6956, 0.663], ["O", "2i", 0.5089, 0.1555, 0.7082]], "relaxed_in": "r²SCAN+rVV10", "starting_structure": "a measured one from the Crystallography Open Database"}, "values": {"mean_charges_e": {"N": -0.71, "H": 0.44, "Pb": 1.53, "C": 0.57, "O": -1.26}, "charges_of_unlike_sites_e": {"H1": 0.12, "H2": 0.63, "H3": 0.11, "H4": 0.13, "H5": 0.63, "H6": 0.61, "H7": 0.62, "H8": 0.13, "H9": 0.13, "H10": 0.63, "H11": 0.63, "H12": 0.61, "H13": 0.12, "H14": 0.63, "H15": 0.63, "H16": 0.61, "C1": 0.55, "C2": 1.78, "C3": -0.02, "C4": 0.55, "C5": -0.01, "C6": 0.56, "C7": -0.02, "C8": -0.01, "C9": 0.53, "C10": 1.77}, "mean_basin_volumes_Å3": {"N": 13.0, "H": 3.3, "Pb": 21.0, "C": 8.7, "O": 17.6}}, "ground_state": {"method": "r²SCAN+rVV10", "program": "our DFT code", "energy_above_hull_meV_per_atom": 203, "magnetic_order": "none"}, "notes_on_the_results": {"notes": ["The remaining notes are on the crystal's structure and ground state.", "Its volume ends 6% smaller than in the measured structure from which it began. The calculation leaves out thermal and zero-point expansion."]}, "run_times": {"this_property": ["Our DFT code, r²SCAN+rVV10 single point with Bader charges (80 atoms, 60 k-points): 90 s on 16 vCPUs (Intel Xeon)."]}}